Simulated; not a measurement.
{"material": "amorphous Ho₀.₉Ta₀.₁O₁.₆ on 4H-SiC", "family": "amorphous insulators on GaN and silicon carbide", "design": {"channel": "4H-SiC", "host": "Ho", "guest": "Ta", "share": 0.1, "nitrogen": 0}, "what": "one periodic stack of partly crystallised Ho₀.₉Ta₀.₁O₁.₆ and 4H-SiC(0001), with two interfaces", "formula": "Ho31Ta3C120H24O66Si120", "method": "Quenched from the melt with the learned potential PET-MAD, and partly relaxed in r²SCAN (our DFT code) with the channel's inner planes held. The barriers use this stack's line-up, HSE06 edges for the channel, and dielectric-dependent PBE0 edges for the vibrating glass. The channel is two mirrored halves, whose backs are capped with hydrogen and face each other across a gap.", "check_against_measurements": {"summary": "Barriers for holes were compared with 18 photoemission values from three groups, mostly of simple oxides on GaN. A change of insulator within one group's values was 0.63 eV off, against 1.03 eV for predicting no change, but among the metal oxides alone it was hardly better than predicting no change. Barriers for electrons failed the same check (1.6 eV off, no better than no change), and oxynitrides, the interface's own dipole and the other properties are unchecked.", "properties": {"barrier for holes": {"bar": "missed, with an error in a change of 0.63 eV, where 0.5 was allowed and predicting no change gives 1.03", "least_change_taken_as_resolved": "0.65 eV"}}, "failed": {"barrier for electrons": "an error in a change of 1.63 eV, against a bar of 0.50 and 1.60 for predicting no change"}}, "known_limit": "Against 12 measured cases on GaN and SiC, ten of this method's conduction edges were within about 0.8 eV, as often high as low. MgO's was about 3 eV too low, and that of an oxide of Al and Ti 1.5 eV too high. So a change in the barrier for electrons between insulators was no better than predicting none. Where our DFT code holds a lanthanide's 4f shell in the core, it uses pslibrary's PAW files with an added f projector. That projector was set by agreement with VASP, so a repeat in VASP isn't wholly independent.", "caveats": ["The learned potential treated Ho as Y. DFT has Ho with its 4f shell in the core, so the edges leave out any 4f levels.", "By our own rule, a cell is partly crystallised if its cations' strongest Bragg peak is over half a perfect crystal's. Glassy ones have 0.15 to 0.4 of it, and some lie between.", "The hybrid's gaps of these glasses can miss those of real films by about 2 eV either way. Silica's is 9.9 eV against a measured 8.9 (Afanas'ev and Stesmans, 2000), and MgO's barriers on GaN are 2.3 eV for holes and 0.1 for electrons, against a measured 1.2 and 2.8 (Supardan and colleagues, 2019)."], "caution": "Some of these results are doubtful; see the notes after them.", "quench_ps": 13.8, "partly_crystallised": true, "strongest_bragg_peak_of_the_cations": 0.571, "barriers_ev": {"electrons": 0.096, "holes": 2.542}, "r2scan_gap_at_one_k_point_ev": 0.932, "largest_force_left_ev_angstrom": 0.063, "structure_from_learned_potential": {"lattice_angstrom": [[9.228, 5.328, 0.0], [-9.228, 5.328, 0.0], [0.0, 0.0, 45.027]], "sites_fractional": [["Si", 0.0017, 0.5, 0.6092], ["Si", 0.1675, 0.8355, 0.611], ["Si", 0.0003, 0.9984, 0.6043], ["Si", 0.1601, 0.324, 0.6087], ["Si", 0.3321, 0.665, 0.609], ["Si", 0.3383, 0.1687, 0.6097], ["Si", 0.4971, 0.4999, 0.6086], ["Si", 0.6689, 0.8325, 0.6098], ["Si", 0.5025, 0.0001, 0.6108], ["Si", 0.6681, 0.333, 0.6087], ["Si", 0.8278, 0.6616, 0.61], ["Si", 0.8315, 0.1668, 0.6072], ["C", 0.167, 0.6689, 0.5953], ["C", 0.3348, 0.9992, 0.596], ["C", 0.1692, 0.1643, 0.5941], ["C", 0.3275, 0.4956, 0.5949], ["C", 0.5009, 0.8328, 0.5956], ["C", 0.5018, 0.3344, 0.5946], ["C", 0.6659, 0.6661, 0.5946], ["C", 0.8336, 0.9999, 0.594], ["C", 0.6644, 0.1652, 0.5944], ["C", 0.8345, 0.4993, 0.5949], ["C", 0.9981, 0.8293, 0.5954], ["C", 0.9992, 0.3328, 0.5941], ["Si", 0.1669, 0.6675, 0.5533], ["Si", 0.3339, 0.9996, 0.5536], ["Si", 0.1676, 0.1666, 0.5523], ["Si", 0.3321, 0.4993, 0.5531], ["Si", 0.4999, 0.8333, 0.5535], ["Si", 0.5005, 0.3335, 0.553], ["Si", 0.6664, 0.6664, 0.5531], ["Si", 0.8331, 0.9996, 0.5522], ["Si", 0.6655, 0.1663, 0.5528], ["Si", 0.8333, 0.4998, 0.5531], ["Si", 0.9997, 0.8322, 0.5529], ["Si", 0.0, 0.3339, 0.5526], ["C", 0.1667, 0.5, 0.5388], ["C", 0.3333, 0.8333, 0.5388], ["C", 0.1667, 1.0, 0.5388], ["C", 0.3333, 0.3333, 0.5388], ["C", 0.5, 0.6667, 0.5388], ["C", 0.5, 0.1667, 0.5388], ["C", 0.6667, 0.5, 0.5388], ["C", 0.8333, 0.8333, 0.5388], ["C", 0.6667, 1.0, 0.5388], ["C", 0.8333, 0.3333, 0.5388], ["C", 0.0, 0.6667, 0.5388], ["C", 0.0, 0.1667, 0.5388], ["Si", 0.1667, 0.5, 0.4968], ["Si", 0.3333, 0.8333, 0.4968], ["Si", 0.1667, 1.0, 0.4968], ["Si", 0.3333, 0.3333, 0.4968], ["Si", 0.5, 0.6667, 0.4968], ["Si", 0.5, 0.1667, 0.4968], ["Si", 0.6667, 0.5, 0.4968], ["Si", 0.8333, 0.8333, 0.4968], ["Si", 0.6667, 1.0, 0.4968], ["Si", 0.8333, 0.3333, 0.4968], ["Si", 0.0, 0.6667, 0.4968], ["Si", 0.0, 0.1667, 0.4968], ["C", 0.1667, 0.6667, 0.4828], ["C", 0.3333, 0.0, 0.4828], ["C", 0.1667, 0.1667, 0.4828], ["C", 0.3333, 0.5, 0.4828], ["C", 0.5, 0.8333, 0.4828], ["C", 0.5, 0.3333, 0.4828], ["C", 0.6667, 0.6667, 0.4828], ["C", 0.8333, 0.0, 0.4828], ["C", 0.6667, 0.1667, 0.4828], ["C", 0.8333, 0.5, 0.4828], ["C", 0.0, 0.8333, 0.4828], ["C", 0.0, 0.3333, 0.4828], ["Si", 0.1667, 0.6667, 0.4409], ["Si", 0.3333, 0.0, 0.4409], ["Si", 0.1667, 0.1667, 0.4409], ["Si", 0.3333, 0.5, 0.4409], ["Si", 0.5, 0.8333, 0.4409], ["Si", 0.5, 0.3333, 0.4409], ["Si", 0.6667, 0.6667, 0.4409], ["Si", 0.8333, 0.0, 0.4409], ["Si", 0.6667, 0.1667, 0.4409], ["Si", 0.8333, 0.5, 0.4409], ["Si", 0.0, 0.8333, 0.4409], ["Si", 0.0, 0.3333, 0.4409], ["C", 1.0, 0.5, 0.427], ["C", 0.1667, 0.8333, 0.427], ["C", 0.0, 0.0, 0.427], ["C", 0.1667, 0.3333, 0.427], ["C", 0.3333, 0.6667, 0.427], ["C", 0.3333, 0.1667, 0.427], ["C", 0.5, 0.5, 0.427], ["C", 0.6667, 0.8333, 0.427], ["C", 0.5, 1.0, 0.427], ["C", 0.6667, 0.3333, 0.427], ["C", 0.8333, 0.6667, 0.427], ["C", 0.8333, 0.1667, 0.427], ["Si", 1.0, 0.5, 0.3849], ["Si", 0.1667, 0.8333, 0.3849], ["Si", 0.0, 0.0, 0.3849], ["Si", 0.1667, 0.3333, 0.3849], ["Si", 0.3333, 0.6667, 0.3849], ["Si", 0.3333, 0.1667, 0.3849], ["Si", 0.5, 0.5, 0.3849], ["Si", 0.6667, 0.8333, 0.3849], ["Si", 0.5, 1.0, 0.3849], ["Si", 0.6667, 0.3333, 0.3849], ["Si", 0.8333, 0.6667, 0.3849], ["Si", 0.8333, 0.1667, 0.3849], ["C", 0.1667, 0.6667, 0.3709], ["C", 0.3333, 0.0, 0.3709], ["C", 0.1667, 0.1667, 0.3709], ["C", 0.3333, 0.5, 0.3709], ["C", 0.5, 0.8333, 0.3709], ["C", 0.5, 0.3333, 0.3709], ["C", 0.6667, 0.6667, 0.3709], ["C", 0.8333, 0.0, 0.3709], ["C", 0.6667, 0.1667, 0.3709], ["C", 0.8333, 0.5, 0.3709], ["C", 0.0, 0.8333, 0.3709], ["C", 0.0, 0.3333, 0.3709], ["H", 0.1667, 0.6667, 0.3472], ["H", 0.3333, 0.0, 0.3472], ["H", 0.1667, 0.1667, 0.3472], ["H", 0.3333, 0.5, 0.3472], ["H", 0.5, 0.8333, 0.3472], ["H", 0.5, 0.3333, 0.3472], ["H", 0.6667, 0.6667, 0.3472], ["H", 0.8333, 0.0, 0.3472], ["H", 0.6667, 0.1667, 0.3472], ["H", 0.8333, 0.5, 0.3472], ["H", 0.0, 0.8333, 0.3472], ["H", 0.0, 0.3333, 0.3472], ["Si", 0.0038, 0.5014, 0.0006], ["Si", 0.1669, 0.8323, 0.9985], ["Si", 0.0085, 0.0045, 0.0004], ["Si", 0.1691, 0.334, 0.0011], ["Si", 0.3329, 0.6682, 0.9976], ["Si", 0.3374, 0.1694, 0.999], ["Si", 0.501, 0.5023, 0.9991], ["Si", 0.6616, 0.8293, 0.0], ["Si", 0.5056, 0.0059, 0.9977], ["Si", 0.6723, 0.3413, 0.9982], ["Si", 0.8337, 0.6761, 0.0001], ["Si", 0.8367, 0.1637, 0.9996], ["C", 0.1686, 0.6684, 0.0138], ["C", 0.3355, 0.0015, 0.0123], ["C", 0.1724, 0.1698, 0.0143], ["C", 0.3341, 0.5026, 0.0134], ["C", 0.4983, 0.8361, 0.0129], ["C", 0.503, 0.3347, 0.0129], ["C", 0.6651, 0.6666, 0.0147], ["C", 0.8359, 0.9976, 0.0135], ["C", 0.6717, 0.1718, 0.0125], ["C", 0.8368, 0.506, 0.013], ["C", 0.0045, 0.8375, 0.014], ["C", 0.0012, 0.3325, 0.014], ["Si", 0.1674, 0.6674, 0.0556], ["Si", 0.3338, 0.0001, 0.055], ["Si", 0.168, 0.1671, 0.0561], ["Si", 0.3337, 0.501, 0.0555], ["Si", 0.499, 0.8337, 0.0551], ["Si", 0.5006, 0.3333, 0.0553], ["Si", 0.6661, 0.6664, 0.056], ["Si", 0.8337, 0.9993, 0.0556], ["Si", 0.6673, 0.1675, 0.0551], ["Si", 0.8336, 0.5009, 0.0554], ["Si", 0.0009, 0.834, 0.0558], ["Si", 0.0, 0.3331, 0.056], ["C", 0.1667, 0.5, 0.0698], ["C", 0.3333, 0.8333, 0.0698], ["C", 0.1667, 1.0, 0.0698], ["C", 0.3333, 0.3333, 0.0698], ["C", 0.5, 0.6667, 0.0698], ["C", 0.5, 0.1667, 0.0698], ["C", 0.6667, 0.5, 0.0698], ["C", 0.8333, 0.8333, 0.0698], ["C", 0.6667, 1.0, 0.0698], ["C", 0.8333, 0.3333, 0.0698], ["C", 0.0, 0.6667, 0.0698], ["C", 0.0, 0.1667, 0.0698], ["Si", 0.1667, 0.5, 0.1118], ["Si", 0.3333, 0.8333, 0.1118], ["Si", 0.1667, 1.0, 0.1118], ["Si", 0.3333, 0.3333, 0.1118], ["Si", 0.5, 0.6667, 0.1118], ["Si", 0.5, 0.1667, 0.1118], ["Si", 0.6667, 0.5, 0.1118], ["Si", 0.8333, 0.8333, 0.1118], ["Si", 0.6667, 1.0, 0.1118], ["Si", 0.8333, 0.3333, 0.1118], ["Si", 0.0, 0.6667, 0.1118], ["Si", 0.0, 0.1667, 0.1118], ["C", 0.1667, 0.6667, 0.1258], ["C", 0.3333, 0.0, 0.1258], ["C", 0.1667, 0.1667, 0.1258], ["C", 0.3333, 0.5, 0.1258], ["C", 0.5, 0.8333, 0.1258], ["C", 0.5, 0.3333, 0.1258], ["C", 0.6667, 0.6667, 0.1258], ["C", 0.8333, 0.0, 0.1258], ["C", 0.6667, 0.1667, 0.1258], ["C", 0.8333, 0.5, 0.1258], ["C", 0.0, 0.8333, 0.1258], ["C", 0.0, 0.3333, 0.1258], ["Si", 0.1667, 0.6667, 0.1678], ["Si", 0.3333, 0.0, 0.1678], ["Si", 0.1667, 0.1667, 0.1678], ["Si", 0.3333, 0.5, 0.1678], ["Si", 0.5, 0.8333, 0.1678], ["Si", 0.5, 0.3333, 0.1678], ["Si", 0.6667, 0.6667, 0.1678], ["Si", 0.8333, 0.0, 0.1678], ["Si", 0.6667, 0.1667, 0.1678], ["Si", 0.8333, 0.5, 0.1678], ["Si", 0.0, 0.8333, 0.1678], ["Si", 0.0, 0.3333, 0.1678], ["C", 1.0, 0.5, 0.1816], ["C", 0.1667, 0.8333, 0.1816], ["C", 0.0, 0.0, 0.1816], ["C", 0.1667, 0.3333, 0.1816], ["C", 0.3333, 0.6667, 0.1816], ["C", 0.3333, 0.1667, 0.1816], ["C", 0.5, 0.5, 0.1816], ["C", 0.6667, 0.8333, 0.1816], ["C", 0.5, 1.0, 0.1816], ["C", 0.6667, 0.3333, 0.1816], ["C", 0.8333, 0.6667, 0.1816], ["C", 0.8333, 0.1667, 0.1816], ["Si", 1.0, 0.5, 0.2237], ["Si", 0.1667, 0.8333, 0.2237], ["Si", 0.0, 0.0, 0.2237], ["Si", 0.1667, 0.3333, 0.2237], ["Si", 0.3333, 0.6667, 0.2237], ["Si", 0.3333, 0.1667, 0.2237], ["Si", 0.5, 0.5, 0.2237], ["Si", 0.6667, 0.8333, 0.2237], ["Si", 0.5, 1.0, 0.2237], ["Si", 0.6667, 0.3333, 0.2237], ["Si", 0.8333, 0.6667, 0.2237], ["Si", 0.8333, 0.1667, 0.2237], ["C", 0.1667, 0.6667, 0.2377], ["C", 0.3333, 0.0, 0.2377], ["C", 0.1667, 0.1667, 0.2377], ["C", 0.3333, 0.5, 0.2377], ["C", 0.5, 0.8333, 0.2377], ["C", 0.5, 0.3333, 0.2377], ["C", 0.6667, 0.6667, 0.2377], ["C", 0.8333, 0.0, 0.2377], ["C", 0.6667, 0.1667, 0.2377], ["C", 0.8333, 0.5, 0.2377], ["C", 0.0, 0.8333, 0.2377], ["C", 0.0, 0.3333, 0.2377], ["H", 0.1667, 0.6667, 0.2614], ["H", 0.3333, 0.0, 0.2614], ["H", 0.1667, 0.1667, 0.2614], ["H", 0.3333, 0.5, 0.2614], ["H", 0.5, 0.8333, 0.2614], ["H", 0.5, 0.3333, 0.2614], ["H", 0.6667, 0.6667, 0.2614], ["H", 0.8333, 0.0, 0.2614], ["H", 0.6667, 0.1667, 0.2614], ["H", 0.8333, 0.5, 0.2614], ["H", 0.0, 0.8333, 0.2614], ["H", 0.0, 0.3333, 0.2614], ["Ho", 0.9469, 0.0895, 0.6727], ["O", 0.9723, 0.5484, 0.7597], ["O", 0.6742, 0.3315, 0.6451], ["O", 0.1596, 0.8422, 0.6474], ["Ta", 0.1797, 0.183, 0.9339], ["O", 0.5535, 0.4519, 0.8607], ["O", 0.4928, 0.5031, 0.644], ["Ho", 0.8878, 0.8715, 0.8039], ["O", 0.6823, 0.3571, 0.9611], ["O", 0.0153, 0.5053, 0.6454], ["O", 0.0951, 0.7673, 0.9021], ["O", 0.3783, 0.8793, 0.8875], ["Ho", 0.1312, 0.2969, 0.7996], ["O", 0.5203, 0.2178, 0.699], ["Ho", 0.1045, 0.0756, 0.8655], ["O", 0.0405, 0.8018, 0.7174], ["Ho", 0.7334, 0.1794, 0.8015], ["O", 0.7223, 0.1994, 0.7501], ["O", 0.8381, 0.7001, 0.9645], ["O", 0.1273, 0.2878, 0.8504], ["Ho", 0.8232, 0.9528, 0.9384], ["O", 0.821, 0.6388, 0.8094], ["O", 0.8352, 0.8482, 0.7531], ["Ho", 0.3352, 0.9741, 0.9309], ["O", 0.6819, 0.9492, 0.7984], ["O", 0.9339, 0.3878, 0.91], ["Ho", 0.5517, 0.4131, 0.9271], ["O", 0.4983, 0.7301, 0.8498], ["O", 0.6811, 0.8448, 0.6453], ["Ho", 0.5236, 0.2356, 0.857], ["O", 0.5143, 0.0258, 0.9613], ["Ho", 0.9835, 0.6536, 0.6774], ["O", 0.7118, 0.0173, 0.9072], ["Ho", 0.2097, 0.7692, 0.7385], ["O", 0.5334, 0.4456, 0.7446], ["O", 0.9522, 0.2781, 0.6945], ["Ho", 0.7035, 0.1882, 0.679], ["O", 0.7133, 0.9911, 0.6984], ["Ho", 0.9396, 0.6209, 0.9365], ["O", 0.7581, 0.5717, 0.9069], ["Ho", 0.8445, 0.6456, 0.7462], ["O", 0.2897, 0.7757, 0.784], ["Ta", 0.1926, 0.7281, 0.8732], ["O", 0.2214, 0.4153, 0.7516], ["Ho", 0.2736, 0.9954, 0.8021], ["O", 0.1186, 0.0804, 0.6977], ["O", 0.3716, 0.8819, 0.7037], ["Ta", 0.4152, 0.5288, 0.7397], ["O", 0.3165, 0.6554, 0.9615], ["O", 0.1032, 0.077, 0.8028], ["Ho", 0.4512, 0.7353, 0.8019], ["O", 0.6502, 0.8207, 0.9645], ["O", 0.1163, 0.5749, 0.708], ["Ho", 0.5955, 0.9458, 0.869], ["O", 0.0102, 0.4973, 0.9642], ["O", 0.54, 0.2069, 0.9053], ["O", 0.0574, 0.8284, 0.7798], ["O", 0.4085, 0.5585, 0.6995], ["Ho", 0.0277, 0.6261, 0.805], ["Ho", 0.1735, 0.4714, 0.6739], ["Ho", 0.7964, 0.6305, 0.8605], ["O", 0.5113, 0.7188, 0.7537], ["O", 0.7126, 0.1805, 0.851], ["O", 0.8231, 0.6504, 0.6458], ["O", 0.5114, 0.0032, 0.6476], ["O", 0.3024, 0.0524, 0.751], ["O", 0.3305, 0.1691, 0.9613], ["Ho", 0.9631, 0.3565, 0.8638], ["O", 0.4987, 0.4978, 0.9636], ["Ho", 0.2974, 0.029, 0.682], ["Ho", 0.0765, 0.0118, 0.7439], ["O", 0.9795, 0.5714, 0.855], ["O", 0.1338, 0.2922, 0.6443], ["Ho", 0.5242, 0.2245, 0.7485], ["O", 0.0181, 0.13, 0.9092], ["O", 0.2077, 0.8064, 0.8356], ["O", 0.2092, 0.5592, 0.8815], ["O", 0.3048, 0.1077, 0.8459], ["Ho", 0.3654, 0.4894, 0.8588], ["Ho", 0.5044, 0.8177, 0.6761], ["O", 0.8255, 0.1609, 0.6428], ["O", 0.3299, 0.6615, 0.6454], ["Ho", 0.9781, 0.3624, 0.7394], ["Ho", 0.7268, 0.2121, 0.9311], ["O", 0.3389, 0.4993, 0.8101], ["O", 0.3037, 0.364, 0.9122], ["O", 0.345, 0.1747, 0.6452], ["O", 0.7837, 0.527, 0.7044], ["O", 0.0307, 0.025, 0.9633], ["O", 0.5238, 0.1731, 0.7998], ["Ho", 0.1717, 0.4847, 0.9334], ["Ho", 0.5911, 0.435, 0.6759], ["O", 0.963, 0.3614, 0.8085], ["O", 0.2235, 0.0714, 0.9075], ["O", 0.1608, 0.8256, 0.962], ["O", 0.1636, 0.3202, 0.964], ["O", 0.9607, 0.1522, 0.7581], ["Ho", 0.731, 0.9772, 0.7469], ["O", 0.9012, 0.8709, 0.8534], ["O", 0.8387, 0.1477, 0.9633]]}, "structure_after_r2scan": {"lattice_angstrom": [[9.228, 5.328, 0.0], [-9.228, 5.328, 0.0], [0.0, 0.0, 45.027]], "sites_fractional": [["Si", 0.0007, 0.5003, 0.6094], ["Si", 0.1669, 0.8348, 0.6114], ["Si", 0.9995, 0.9971, 0.6001], ["Si", 0.1585, 0.3241, 0.6095], ["Si", 0.3309, 0.6645, 0.6093], ["Si", 0.3383, 0.1674, 0.6102], ["Si", 0.496, 0.4988, 0.6096], ["Si", 0.6665, 0.8298, 0.6103], ["Si", 0.5013, 0.9984, 0.6109], ["Si", 0.6676, 0.3318, 0.6089], ["Si", 0.8251, 0.6588, 0.6103], ["Si", 0.8309, 0.167, 0.6076], ["C", 0.1661, 0.6687, 0.5956], ["C", 0.3338, 0.9984, 0.5964], ["C", 0.1686, 0.1642, 0.5948], ["C", 0.3269, 0.4946, 0.5957], ["C", 0.5, 0.8318, 0.5959], ["C", 0.5009, 0.3336, 0.5952], ["C", 0.6644, 0.6647, 0.5951], ["C", 0.8325, 0.9988, 0.5946], ["C", 0.6637, 0.164, 0.5947], ["C", 0.8336, 0.4984, 0.5951], ["C", 0.9968, 0.828, 0.596], ["C", 0.9983, 0.3325, 0.5946], ["Si", 0.167, 0.6675, 0.5534], ["Si", 0.3341, 0.9993, 0.5538], ["Si", 0.1681, 0.1672, 0.552], ["Si", 0.3318, 0.4991, 0.5534], ["Si", 0.4996, 0.8327, 0.5536], ["Si", 0.5006, 0.3334, 0.5533], ["Si", 0.6657, 0.6657, 0.5533], ["Si", 0.8325, 0.9995, 0.5518], ["Si", 0.6655, 0.1664, 0.5529], ["Si", 0.8329, 0.4993, 0.5532], ["Si", 0.9994, 0.8313, 0.5524], ["Si", 0.9999, 0.3342, 0.5529], ["C", 0.1667, 0.5, 0.5388], ["C", 0.3333, 0.8333, 0.5388], ["C", 0.1667, 1.0, 0.5388], ["C", 0.3333, 0.3333, 0.5388], ["C", 0.5, 0.6667, 0.5388], ["C", 0.5, 0.1667, 0.5388], ["C", 0.6667, 0.5, 0.5388], ["C", 0.8333, 0.8333, 0.5388], ["C", 0.6667, 1.0, 0.5388], ["C", 0.8333, 0.3333, 0.5388], ["C", 0.0, 0.6667, 0.5388], ["C", 0.0, 0.1667, 0.5388], ["Si", 0.1667, 0.5, 0.4968], ["Si", 0.3333, 0.8333, 0.4968], ["Si", 0.1667, 1.0, 0.4968], ["Si", 0.3333, 0.3333, 0.4968], ["Si", 0.5, 0.6667, 0.4968], ["Si", 0.5, 0.1667, 0.4968], ["Si", 0.6667, 0.5, 0.4968], ["Si", 0.8333, 0.8333, 0.4968], ["Si", 0.6667, 1.0, 0.4968], ["Si", 0.8333, 0.3333, 0.4968], ["Si", 0.0, 0.6667, 0.4968], ["Si", 0.0, 0.1667, 0.4968], ["C", 0.1667, 0.6667, 0.4828], ["C", 0.3333, 0.0, 0.4828], ["C", 0.1667, 0.1667, 0.4828], ["C", 0.3333, 0.5, 0.4828], ["C", 0.5, 0.8333, 0.4828], ["C", 0.5, 0.3333, 0.4828], ["C", 0.6667, 0.6667, 0.4828], ["C", 0.8333, 0.0, 0.4828], ["C", 0.6667, 0.1667, 0.4828], ["C", 0.8333, 0.5, 0.4828], ["C", 0.0, 0.8333, 0.4828], ["C", 0.0, 0.3333, 0.4828], ["Si", 0.1667, 0.6667, 0.4409], ["Si", 0.3333, 0.0, 0.4409], ["Si", 0.1667, 0.1667, 0.4409], ["Si", 0.3333, 0.5, 0.4409], ["Si", 0.5, 0.8333, 0.4409], ["Si", 0.5, 0.3333, 0.4409], ["Si", 0.6667, 0.6667, 0.4409], ["Si", 0.8333, 0.0, 0.4409], ["Si", 0.6667, 0.1667, 0.4409], ["Si", 0.8333, 0.5, 0.4409], ["Si", 0.0, 0.8333, 0.4409], ["Si", 0.0, 0.3333, 0.4409], ["C", 1.0, 0.5, 0.427], ["C", 0.1667, 0.8333, 0.427], ["C", 0.0, 0.0, 0.427], ["C", 0.1667, 0.3333, 0.427], ["C", 0.3333, 0.6667, 0.427], ["C", 0.3333, 0.1667, 0.427], ["C", 0.5, 0.5, 0.427], ["C", 0.6667, 0.8333, 0.427], ["C", 0.5, 1.0, 0.427], ["C", 0.6667, 0.3333, 0.427], ["C", 0.8333, 0.6667, 0.427], ["C", 0.8333, 0.1667, 0.427], ["Si", 1.0, 0.5, 0.3849], ["Si", 0.1667, 0.8333, 0.3849], ["Si", 0.0, 0.0, 0.3849], ["Si", 0.1667, 0.3333, 0.3849], ["Si", 0.3333, 0.6667, 0.3849], ["Si", 0.3333, 0.1667, 0.3849], ["Si", 0.5, 0.5, 0.3849], ["Si", 0.6667, 0.8333, 0.3849], ["Si", 0.5, 1.0, 0.3849], ["Si", 0.6667, 0.3333, 0.3849], ["Si", 0.8333, 0.6667, 0.3849], ["Si", 0.8333, 0.1667, 0.3849], ["C", 0.1667, 0.6667, 0.3709], ["C", 0.3333, 0.0, 0.3709], ["C", 0.1667, 0.1667, 0.3709], ["C", 0.3333, 0.5, 0.3709], ["C", 0.5, 0.8333, 0.3709], ["C", 0.5, 0.3333, 0.3709], ["C", 0.6667, 0.6667, 0.3709], ["C", 0.8333, 0.0, 0.3709], ["C", 0.6667, 0.1667, 0.3709], ["C", 0.8333, 0.5, 0.3709], ["C", 0.0, 0.8333, 0.3709], ["C", 0.0, 0.3333, 0.3709], ["H", 0.1667, 0.6667, 0.3472], ["H", 0.3333, 0.0, 0.3472], ["H", 0.1667, 0.1667, 0.3472], ["H", 0.3333, 0.5, 0.3472], ["H", 0.5, 0.8333, 0.3472], ["H", 0.5, 0.3333, 0.3472], ["H", 0.6667, 0.6667, 0.3472], ["H", 0.8333, 0.0, 0.3472], ["H", 0.6667, 0.1667, 0.3472], ["H", 0.8333, 0.5, 0.3472], ["H", 0.0, 0.8333, 0.3472], ["H", 0.0, 0.3333, 0.3472], ["Si", 0.0025, 0.5008, 0.0007], ["Si", 0.1649, 0.8312, 0.9987], ["Si", 0.0058, 0.0038, 0.0006], ["Si", 0.1677, 0.3337, 0.0013], ["Si", 0.3313, 0.6666, 0.998], ["Si", 0.3353, 0.1688, 0.9991], ["Si", 0.5002, 0.5019, 0.9994], ["Si", 0.6607, 0.8289, 0.0003], ["Si", 0.5031, 0.0048, 0.9979], ["Si", 0.6706, 0.3402, 0.9984], ["Si", 0.8325, 0.6748, 0.0003], ["Si", 0.8343, 0.1632, 0.9997], ["C", 0.1673, 0.6677, 0.0138], ["C", 0.3337, 0.0009, 0.0122], ["C", 0.1706, 0.1692, 0.0142], ["C", 0.3334, 0.5016, 0.0135], ["C", 0.4971, 0.8354, 0.0129], ["C", 0.5016, 0.3339, 0.0129], ["C", 0.6643, 0.6662, 0.0148], ["C", 0.8343, 0.9978, 0.0136], ["C", 0.6698, 0.1709, 0.0125], ["C", 0.8355, 0.5048, 0.013], ["C", 0.0029, 0.837, 0.0139], ["C", 0.9997, 0.3319, 0.0138], ["Si", 0.1671, 0.6672, 0.0556], ["Si", 0.3333, 0.9999, 0.0551], ["Si", 0.1677, 0.167, 0.0561], ["Si", 0.3335, 0.5008, 0.0555], ["Si", 0.4987, 0.8335, 0.0552], ["Si", 0.5003, 0.3331, 0.0553], ["Si", 0.666, 0.6663, 0.056], ["Si", 0.8334, 0.9992, 0.0557], ["Si", 0.667, 0.1674, 0.0552], ["Si", 0.8334, 0.5008, 0.0555], ["Si", 0.0006, 0.834, 0.0558], ["Si", 0.9998, 0.3329, 0.0559], ["C", 0.1667, 0.5, 0.0698], ["C", 0.3333, 0.8333, 0.0698], ["C", 0.1667, 1.0, 0.0698], ["C", 0.3333, 0.3333, 0.0698], ["C", 0.5, 0.6667, 0.0698], ["C", 0.5, 0.1667, 0.0698], ["C", 0.6667, 0.5, 0.0698], ["C", 0.8333, 0.8333, 0.0698], ["C", 0.6667, 1.0, 0.0698], ["C", 0.8333, 0.3333, 0.0698], ["C", 0.0, 0.6667, 0.0698], ["C", 0.0, 0.1667, 0.0698], ["Si", 0.1667, 0.5, 0.1118], ["Si", 0.3333, 0.8333, 0.1118], ["Si", 0.1667, 1.0, 0.1118], ["Si", 0.3333, 0.3333, 0.1118], ["Si", 0.5, 0.6667, 0.1118], ["Si", 0.5, 0.1667, 0.1118], ["Si", 0.6667, 0.5, 0.1118], ["Si", 0.8333, 0.8333, 0.1118], ["Si", 0.6667, 1.0, 0.1118], ["Si", 0.8333, 0.3333, 0.1118], ["Si", 0.0, 0.6667, 0.1118], ["Si", 0.0, 0.1667, 0.1118], ["C", 0.1667, 0.6667, 0.1258], ["C", 0.3333, 0.0, 0.1258], ["C", 0.1667, 0.1667, 0.1258], ["C", 0.3333, 0.5, 0.1258], ["C", 0.5, 0.8333, 0.1258], ["C", 0.5, 0.3333, 0.1258], ["C", 0.6667, 0.6667, 0.1258], ["C", 0.8333, 0.0, 0.1258], ["C", 0.6667, 0.1667, 0.1258], ["C", 0.8333, 0.5, 0.1258], ["C", 0.0, 0.8333, 0.1258], ["C", 0.0, 0.3333, 0.1258], ["Si", 0.1667, 0.6667, 0.1678], ["Si", 0.3333, 0.0, 0.1678], ["Si", 0.1667, 0.1667, 0.1678], ["Si", 0.3333, 0.5, 0.1678], ["Si", 0.5, 0.8333, 0.1678], ["Si", 0.5, 0.3333, 0.1678], ["Si", 0.6667, 0.6667, 0.1678], ["Si", 0.8333, 0.0, 0.1678], ["Si", 0.6667, 0.1667, 0.1678], ["Si", 0.8333, 0.5, 0.1678], ["Si", 0.0, 0.8333, 0.1678], ["Si", 0.0, 0.3333, 0.1678], ["C", 1.0, 0.5, 0.1816], ["C", 0.1667, 0.8333, 0.1816], ["C", 0.0, 0.0, 0.1816], ["C", 0.1667, 0.3333, 0.1816], ["C", 0.3333, 0.6667, 0.1816], ["C", 0.3333, 0.1667, 0.1816], ["C", 0.5, 0.5, 0.1816], ["C", 0.6667, 0.8333, 0.1816], ["C", 0.5, 1.0, 0.1816], ["C", 0.6667, 0.3333, 0.1816], ["C", 0.8333, 0.6667, 0.1816], ["C", 0.8333, 0.1667, 0.1816], ["Si", 1.0, 0.5, 0.2237], ["Si", 0.1667, 0.8333, 0.2237], ["Si", 0.0, 0.0, 0.2237], ["Si", 0.1667, 0.3333, 0.2237], ["Si", 0.3333, 0.6667, 0.2237], ["Si", 0.3333, 0.1667, 0.2237], ["Si", 0.5, 0.5, 0.2237], ["Si", 0.6667, 0.8333, 0.2237], ["Si", 0.5, 1.0, 0.2237], ["Si", 0.6667, 0.3333, 0.2237], ["Si", 0.8333, 0.6667, 0.2237], ["Si", 0.8333, 0.1667, 0.2237], ["C", 0.1667, 0.6667, 0.2377], ["C", 0.3333, 0.0, 0.2377], ["C", 0.1667, 0.1667, 0.2377], ["C", 0.3333, 0.5, 0.2377], ["C", 0.5, 0.8333, 0.2377], ["C", 0.5, 0.3333, 0.2377], ["C", 0.6667, 0.6667, 0.2377], ["C", 0.8333, 0.0, 0.2377], ["C", 0.6667, 0.1667, 0.2377], ["C", 0.8333, 0.5, 0.2377], ["C", 0.0, 0.8333, 0.2377], ["C", 0.0, 0.3333, 0.2377], ["H", 0.1667, 0.6667, 0.2614], ["H", 0.3333, 0.0, 0.2614], ["H", 0.1667, 0.1667, 0.2614], ["H", 0.3333, 0.5, 0.2614], ["H", 0.5, 0.8333, 0.2614], ["H", 0.5, 0.3333, 0.2614], ["H", 0.6667, 0.6667, 0.2614], ["H", 0.8333, 0.0, 0.2614], ["H", 0.6667, 0.1667, 0.2614], ["H", 0.8333, 0.5, 0.2614], ["H", 0.0, 0.8333, 0.2614], ["H", 0.0, 0.3333, 0.2614], ["Ho", 0.9457, 0.1006, 0.675], ["O", 0.9723, 0.5509, 0.7603], ["O", 0.6737, 0.3285, 0.6455], ["O", 0.1557, 0.8421, 0.6481], ["Ta", 0.1739, 0.1809, 0.9339], ["O", 0.5462, 0.4528, 0.8597], ["O", 0.4921, 0.5006, 0.6452], ["Ho", 0.889, 0.8689, 0.8042], ["O", 0.6796, 0.3553, 0.961], ["O", 0.0134, 0.5074, 0.6459], ["O", 0.0714, 0.7527, 0.9018], ["O", 0.3588, 0.8669, 0.8897], ["Ho", 0.1236, 0.2971, 0.8003], ["O", 0.5174, 0.2132, 0.6992], ["Ho", 0.1007, 0.0736, 0.866], ["O", 0.0408, 0.8031, 0.7181], ["Ho", 0.7234, 0.1755, 0.8023], ["O", 0.7191, 0.1993, 0.7514], ["O", 0.836, 0.6946, 0.9646], ["O", 0.1202, 0.2833, 0.8505], ["Ho", 0.8187, 0.9563, 0.9385], ["O", 0.8199, 0.6372, 0.81], ["O", 0.8372, 0.8518, 0.7541], ["Ho", 0.3275, 0.9718, 0.932], ["O", 0.6786, 0.9512, 0.798], ["O", 0.9182, 0.3808, 0.9103], ["Ho", 0.5407, 0.4035, 0.9281], ["O", 0.489, 0.7316, 0.8507], ["O", 0.6777, 0.8431, 0.6459], ["Ho", 0.5172, 0.2379, 0.8569], ["O", 0.5095, 0.0261, 0.9614], ["Ho", 0.9811, 0.6544, 0.6776], ["O", 0.6996, 0.0116, 0.9075], ["Ho", 0.2082, 0.7687, 0.739], ["O", 0.5032, 0.4245, 0.7431], ["O", 0.9467, 0.2811, 0.695], ["Ho", 0.6921, 0.1777, 0.6782], ["O", 0.711, 0.9919, 0.6991], ["Ho", 0.922, 0.6049, 0.9364], ["O", 0.7431, 0.5597, 0.9068], ["Ho", 0.8528, 0.6541, 0.7461], ["O", 0.2966, 0.7882, 0.7844], ["Ta", 0.1752, 0.719, 0.8738], ["O", 0.2102, 0.4256, 0.753], ["Ho", 0.2694, 0.9915, 0.8024], ["O", 0.115, 0.0777, 0.6978], ["O", 0.3677, 0.8796, 0.7041], ["Ta", 0.4025, 0.5261, 0.7398], ["O", 0.3133, 0.6513, 0.9618], ["O", 0.0996, 0.0764, 0.8019], ["Ho", 0.4496, 0.7368, 0.8023], ["O", 0.651, 0.8222, 0.9648], ["O", 0.1068, 0.5749, 0.7079], ["Ho", 0.5743, 0.945, 0.8708], ["O", 0.0078, 0.4954, 0.9642], ["O", 0.5299, 0.199, 0.9048], ["O", 0.0536, 0.8257, 0.7802], ["O", 0.3958, 0.5703, 0.7003], ["Ho", 0.019, 0.6224, 0.8059], ["Ho", 0.1696, 0.477, 0.6737], ["Ho", 0.7913, 0.6273, 0.8612], ["O", 0.5119, 0.7094, 0.7563], ["O", 0.7002, 0.1765, 0.8515], ["O", 0.8202, 0.6459, 0.6462], ["O", 0.5098, 0.0007, 0.6481], ["O", 0.2976, 0.0492, 0.7514], ["O", 0.3272, 0.1685, 0.961], ["Ho", 0.9536, 0.3491, 0.865], ["O", 0.4983, 0.4969, 0.9638], ["Ho", 0.2924, 0.0263, 0.6822], ["Ho", 0.0751, 0.013, 0.7443], ["O", 0.9653, 0.5594, 0.855], ["O", 0.1302, 0.2917, 0.6454], ["Ho", 0.5173, 0.2208, 0.7485], ["O", 0.0136, 0.1324, 0.9088], ["O", 0.1933, 0.7999, 0.836], ["O", 0.195, 0.5517, 0.8821], ["O", 0.2997, 0.1034, 0.8462], ["Ho", 0.3582, 0.4902, 0.859], ["Ho", 0.5012, 0.8146, 0.6763], ["O", 0.8233, 0.157, 0.6433], ["O", 0.3274, 0.6625, 0.6458], ["Ho", 0.9703, 0.3627, 0.7397], ["Ho", 0.715, 0.2053, 0.9315], ["O", 0.3261, 0.5009, 0.8115], ["O", 0.3025, 0.3617, 0.9124], ["O", 0.3431, 0.1722, 0.6459], ["O", 0.7809, 0.5326, 0.705], ["O", 0.0252, 0.0259, 0.9632], ["O", 0.5161, 0.1697, 0.7999], ["Ho", 0.167, 0.4835, 0.9345], ["Ho", 0.593, 0.43, 0.6755], ["O", 0.9535, 0.3543, 0.8092], ["O", 0.2124, 0.0634, 0.9079], ["O", 0.159, 0.8247, 0.9622], ["O", 0.1619, 0.3209, 0.964], ["O", 0.9603, 0.1535, 0.7566], ["Ho", 0.7342, 0.9817, 0.7477], ["O", 0.9033, 0.8678, 0.8535], ["O", 0.8325, 0.1461, 0.9631]]}, "definitions": "The barrier for holes is the channel's valence edge less the insulator's, and that for electrons is the insulator's conduction edge less the channel's. By our own rule, the glass's valence edge passes over one filled level for every 20 anions, which in oxides usually puts it 0.2 to 0.7 eV under the highest, and with nitrogen can put it further. Its conduction edge passes over up to as many empty levels that are spread over fewer than ten atoms.", "notes_on_the_results": {"caveats": ["Half or more of this design's stacks partly crystallised, so its mean barriers aren't those of a wholly amorphous insulator."]}, "run_times": ["r²SCAN and HSE06 on the channel's crystal in our DFT code (8 atoms): 8 s on 16 vCPUs (Intel Xeon).", "melt, quench and vibrations of the glass with PET-MAD, 6 runs (99 atoms): 1,406 to 3,308 s each on 4 vCPUs (AMD EPYC).", "r²SCAN relaxation of the glass in our DFT code, 6 runs (99 atoms): 141 to 922 s each on 16 vCPUs (Intel Xeon).", "levels of the glass in our DFT code, once with HSE06 and twice with dielectric-dependent PBE0, 6 runs (99 atoms): 280 to 731 s each on 16 vCPUs (Intel Xeon).", "melt and quench of the insulator on the channel with PET-MAD, 10 runs (268 atoms): 1,017 to 1,616 s each on 16 vCPUs (AMD EPYC).", "r²SCAN relaxation of the stack in our DFT code, 10 runs (364 atoms): 247 to 545 s each on 16 vCPUs (Intel Xeon)."]}